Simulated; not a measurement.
{"material": "amorphous SiO₂/largely crystalline HfO₂ with an oxide layer of 50% Nd and 50% U, at 3.6×10¹⁴ cations/cm²", "family": "thinner and thicker dipole layers between amorphous silica and largely crystalline hafnia", "design": {"dopant": "U", "codopant": "Nd", "share": 50, "cations": 4}, "added_cations_1e14_per_cm2": {"Nd": 1.81, "U": 1.81}, "method": "Learned potentials made this structure. NEP89 quenched the two films, and PET-MAD relaxed them, and then, with every mass set to 25 u, melted the middle of the stack at 5000 K, held it at 3200 K for 4.5 ps, cooled it to 1400 K in 9 ps and then to 100 K, and relaxed it. r²SCAN in our DFT code at 500 eV (PAW, Γ point, dipole correction) then relaxed it for up to 12 steps, towards 0.12 eV/Å. Atoms tagged 0 stayed where the potentials put them, and those tagged 2 moved as one body. The undoped stacks' and crystalline oxides' values were calculated beforehand in our DFT code, with the same PAW files. A threshold shift is the vacuum step of a blank, which is the same stack with a layer of HfO₂, less this stack's. The learned potential is poor for open 4f shells, so it melted La in place of Nd, and only the DFT relaxation tells the two apart. There Nd is trivalent, with its 4f electrons held in the core, so their levels are left out of the gap. The blank's layer has as many cations as this one. What HSE06 adds to the blank is taken from a blank with eight. No cell was tested for whether bonds still join the silica to the hafnia.", "check_against_measurements": {"summary": "At these doses this method failed its check, on La, Al and Y. With 4 cations their shifts from the blank were 0.165 V off (root mean square), where predicting no shift gives 0.166, and with 12 they were 0.37 V off, against 0.29. From the stack with no layer, which wasn't the check's zero, they were 0.05 and 0.20 V off. At both doses the three came out in the measured order, and differences between them were 0.04 and 0.31 V off, against 0.26 and 0.47 for predicting none. The measured values were interpolated or scaled from other doses. The other elements, and the gap, thickness and energy, are unchecked.", "properties": {}}, "limits": "There is no silicon channel, gate metal or fixed charge, and the layer was put at the interface by hand. The potentials have no explicit long-range electrostatics. PET-MAD's energies favour large dipoles more than r²SCAN's do, so it probably exaggerates differences between layers. The slab's free faces can set its gap. The melt's height is fixed by an assumed volume for each oxide, which the added thickness mostly repeats.", "caution": "Some of these results are doubtful; see the notes after them.", "zero_of_the_shifts": "The blank only adds HfO₂ to HfO₂, which should shift nothing, yet its vacuum step lies 0.21 ± 0.05 V from that of the stack with no layer, for an unknown cause. So the zero of these shifts is unsure by about that much, and those from the blank were mostly more negative than the measured ones.", "cells": 125, "threshold_shift_V": {"mean": -0.228, "standard_error": 0.063}, "added_thickness_angstrom": {"mean": 1.72, "standard_error": 0.025}, "slab_gap_r2SCAN_plus_HSE06_opening_eV": {"mean": 2.939, "standard_error": 0.076}, "energy_per_cation_from_crystalline_oxide_eV": {"mean": -0.171, "standard_error": 0.062}, "single_cells_shifts_V": [-0.31, -0.64, -0.19, 0.72, -0.67, 0.07, -1.06, -0.05, -0.29, 0.2, -0.43, -1.02, -1.22, -1.34, 0.38, -0.91, -0.01, -1.19, 0.31, -0.73, 0.01, 0.63, 0.13, 0.05, 1.34, 0.92, -1.05, -0.0, -0.26, -0.5, -1.2, -0.53, -1.3, 0.89, 0.1, 1.27, -0.24, -1.34, -0.21, 0.07, -0.16, 0.02, -0.16, 0.97, 0.19, 0.73, -1.11, -0.35, 0.18, -2.24, -0.43, -0.09, 0.42, -0.24, -1.2, -0.25, -1.87, -0.73, 0.75, 0.09, 0.11, 0.41, 0.72, 0.17, 0.21, 0.06, 0.05, -0.99, 0.67, -0.35, 0.6, 0.28, -0.13, 0.05, -0.17, -0.08, -0.63, -0.22, 0.92, -0.31, -0.21, -1.07, 0.16, 0.46, 1.03, 0.23, -0.99, -1.64, -0.22, -0.45, 1.02, -0.04, 1.08, -0.75, -1.14, -1.4, -0.24, 0.79, -0.24, 0.07, -0.97, -0.03, -0.06, 0.26, 0.43, -0.61, -1.18, -0.42, -0.93, -0.6, -0.46, -0.76, 0.34, -0.88, -1.26, -1.14, 0.15, -0.25, -1.13, -0.09, 0.31, -1.09, -0.3, 0.43, -1.0], "report": "Means over 125 cells, each ± its standard error. Learned potentials melted, quenched and relaxed them, and r²SCAN relaxed their middles further.\nLeft out: 2 because an atom of the melt reached an outer face; 1 because the gap was under 0.2 eV.\nThreshold shift from the blank: −0.23 ± 0.06 V. Single cells scatter by 0.70 V, with quartiles of −0.73, −0.19 and +0.19 V.\nThat is a dipole of −0.17 ± 0.05 D for each added cation, counted positive where the hafnia's side is positive.\nFrom the stack with no layer, the shift would be −0.02 ± 0.07 V. At this dose that zero came nearer the measurements, on the three elements that were compared.\nFormal ionic charges on the same atoms, with no electronic screening, would give −0.94 ± 0.32 V from the blank.\nIn 4 of the cells, HSE06 at fixed atoms moves the shift by −0.04 ± 0.03 V. That isn't included.\nNo measured shift was compared for Nd.\nNo measured shift was compared for U.\nNd: effective coordination number 5.2, with Nd–O bonds of 2.38 Å. Of its oxygens, 44% also bind Si and 60% Hf. Its depths have a standard deviation of 1.7 Å.\nU: effective coordination number 4.4, with U–O bonds of 2.01 Å. Of its oxygens, 30% also bind Si and 54% Hf. Its depths have a standard deviation of 1.7 Å.\nAgainst the stack with no layer, Si–O–Si bridges change by −1.5 ± 0.2 a cell, and oxygens on just one Si by +3.2 ± 0.4. Against the blank, whose HfO₂ itself opens about two bridges, they change by +0.0 ± 0.2 and +0.1 ± 0.3.\nThickness added to the stack with no layer: +1.72 ± 0.03 Å. The melt was held 1.73 Å taller, by an assumed 47.8 Å³ for each added cation with its oxygen, so this thickness mostly repeats an input.\nGap of the whole slab: 2.94 ± 0.08 eV, against 5.13 in the blank. It is r²SCAN's mean of 1.51 eV, plus the 1.43 eV that HSE06 adds in 4 of the cells.\nIn r²SCAN the highest filled state lies 93% on O, with 34% in the two unmelted outer layers. In r²SCAN the lowest empty state lies 89% on U, 10% on O, with 0% in the two unmelted outer layers. A state's shares are as our DFT code divides it among the atoms, and another division would give other shares.\nEnergy to take in a cation from Nd₂O₃ (space group 206, relaxed in r²SCAN in VASP) and UO₃ (space group 19, relaxed in r²SCAN in VASP): −0.17 ± 0.06 eV. It includes what the fast quench leaves in the glass.\nThe learned potential is poor for open 4f shells, so it melted La in place of Nd, and only the DFT relaxation tells the two apart. There Nd is trivalent, with its 4f electrons held in the core, so their levels are left out of the gap.\nThe blank's layer has as many cations as this one. What HSE06 adds to the blank is taken from a blank with eight. No cell was tested for whether bonds still join the silica to the hafnia.\nr²SCAN's root mean square force on the melted atoms was 0.32 eV/Å before it relaxed them. The largest force left in a cell has a median of 0.10 eV/Å, and is at most 4.33.", "notes_on_the_results": {"known_limit": "Where our DFT code holds a lanthanide's 4f shell in the core, it uses pslibrary's PAW files with an added f projector. That projector was set by agreement with VASP, so a repeat in VASP isn't wholly independent. "}, "run_times": ["melt and quench of 2 cells with the learned potential PET-MAD, 64 runs (157 atoms): 1,991 to 5,179 s each on 4 vCPUs (AMD EPYC, Intel Xeon).", "r²SCAN relaxation in our DFT code, 126 runs (157 atoms): 367 to 2,082 s each on 16 vCPUs (AMD EPYC, Intel Xeon).", "HSE06 single point in our DFT code, 4 runs (157 atoms): 545 to 947 s each on 16 vCPUs (AMD EPYC)."]}